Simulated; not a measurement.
{"material": "CaAu₅ on Ge(110)", "family": "metallic compounds on silicon and germanium", "design": {"semiconductor": "Ge", "face": "(110)", "contact": "CaAu5"}, "name": "CaAu₅ on Ge(110)", "semiconductor": "Ge", "semiconductor_face": "(110)", "contact": "CaAu5", "contact_structure": "relaxed from COD 1510549", "contact_space_group": "F-43m", "spin": "none, so any magnetic order is left out", "terminating_element": null, "segregated_element": null, "method": "Periodic cells of alternating semiconductor and contact, each with two interfaces and its own orientation of the contact, which takes the strain. The learned potential PET-MAD chose each cell's endings and arrangement. Our DFT code then relaxed all but the semiconductor's middle in r²SCAN (PAW, 480 eV). A barrier joins r²SCAN's Fermi level to the bulk's HSE06 band edges through the electrostatic potential in that middle, with spin–orbit coupling in the valence edge. It and the interface energy are means of the cell's two interfaces. The interface energy is against the bulk semiconductor and the strained contact, whose strain energy is the learned potential's, at the chemical potentials given, which are in the middle of any range that is left free, and against the pure element for any added atoms. That with no reservoir has each cell at the potentials that favour it least, of those that the two crystals allow. A relaxation has settled once its forces are under 0.12 eV/Å and the next step promises under 0.03 eV, or once they are under 0.35 eV/Å and two steps have gained under 0.03 eV.", "check_against_measurements": {"summary": "This method failed its comparison with measurements on such contacts. Against published barriers of 12 compound contacts on Si and Ge, half of them sputtered nitrides and most with one reading, it was 0.30 eV off (root mean square). The difference between two contacts was 0.36 eV off, which is worse than the 0.26 eV of predicting none, and had the right sign in only 7 of 18 pairs that differ by 0.2 eV or more. Three of the nitrides, including the worst miss, had an amorphous layer at the interface, which the calculation lacks, but it fails without them too. SiGe and interface energies are unchecked. So these values are this method's, and aren't known to be a real contact's.", "properties": {}}, "known_limit": "In the comparison with measurements, six of the seven contacts on Ge whose electron barriers were calculated under 0.35 eV measure 0.49 to 0.60 eV. So a low calculated electron barrier on Ge, or a high one for holes, is probably not a real contact's.", "notes": ["every interface is clean and at 0 K; the search lets the outer 3 to 4 Å of each crystal mix, which for a reactive metal can take up most or all of the contact, as that may be only 11 Å thick", "the search is short and can miss the lowest arrangement, and the barriers have no image lowering or band bending", "the k-mesh is shifted to leave out the zone's centre, so states at a band's very edge aren't sampled; a negative barrier means that the Fermi level lies in the band, and its size is rough", "VASP supplied the band edges' small steps from the k-mesh to the true extrema, and the spin–orbit shift"], "caution": "Some of these results are doubtful; see the notes after them.", "electron_barrier_eV": 0.62, "hole_barrier_eV": 0.03, "hse06_band_gap_eV": 0.65, "interface_energy_J_per_m2": 0.33, "interface_energy_with_no_reservoir_J_per_m2": 0.84, "values_are": "means over the cells", "cells_without_a_result": 0, "barrier_standard_error_eV": 0.08, "barrier_standard_error_is": "from the 0.14 eV by which such a contact's cells usually scatter", "chemical_potentials_against_the_elements_eV": {"Ge": 0.0, "Ca": -1.34, "Au": -0.27}, "cells": [{"contact_face": "(100)", "contact_strains_percent": [2.9, -2.9], "area_angstrom2": 91.1, "formula": "Au52Ca13Ge104", "electron_barrier_eV": 0.63, "hole_barrier_eV": 0.02, "interface_energy_J_per_m2": 0.29, "k_mesh": [6, 2, 1], "largest_force_eV_per_angstrom": 0.068, "relaxation_settled": true, "thickest_mixed_layer_angstrom": 0.0, "contact_atoms": 65, "contact_atoms_over_3.6_angstrom_from_the_semiconductors": 42, "structure_from_the_learned_potential": {"lattice_angstrom": [[0.0, 5.676, 0.0], [-16.053, 0.0, 0.0], [-7.458, 0.181, 40.777]], "species": ["Au", "Au", "Au", "Au", "Au", "Au", "Ca", "Ca", "Ca", "Au", "Au", "Au", "Au", "Au", "Au", "Au", "Ca", "Ge", "Ge", "Ge", "Ge", "Ge", "Ge", "Ge", "Ge", "Ge", "Ge", "Ge", "Ge", "Ge", "Ge", "Ge", "Ge", "Ge", "Ge", "Ge", "Ge", "Ge", "Ge", "Ge", "Ge", "Ge", "Ge", "Ge", "Ge", "Ge", "Ge", "Ge", "Ge", "Ge", "Ge", "Ge", "Ge", "Ge", "Ge", "Ge", "Ge", "Ge", "Ge", "Ge", "Ge", "Ge", "Ge", "Ge", "Ge", "Ge", "Ge", "Ge", "Ge", "Ge", "Ge", "Ge", "Ge", "Ge", "Ge", "Ge", "Ge", "Ge", "Ge", "Ge", "Ge", "Ge", "Ge", "Ge", "Ge", "Ge", "Ge", "Ge", "Ge", "Ge", "Ge", "Ge", "Ge", "Ge", "Ge", "Ge", "Ge", "Ge", "Ge", "Ge", "Ge", "Ge", "Ge", "Ge", "Ge", "Ge", "Ge", "Ge", "Ge", "Ge", "Ge", "Ge", "Ge", "Ge", "Ge", "Ge", "Ge", "Ge", "Ge", "Ge", "Ge", "Au", "Au", "Au", "Au", "Au", "Au", "Au", "Au", "Au", "Ca", "Ca", "Ca", "Au", "Au", "Au", "Au", "Au", "Au", "Ca", "Ca", "Ca", "Au", "Au", "Au", "Au", "Au", "Au", "Au", "Au", "Au", "Au", "Au", "Au", "Au", "Au", "Au", "Ca", "Ca", "Ca", "Au", "Au", "Au", "Au", "Au", "Au", "Au", "Au", "Au"], "cartesian_positions_angstrom": [[-14.518, 0.419, -16.472], [-1.202, 0.393, -16.423], [-11.882, 0.776, -16.378], [-9.152, 0.68, -16.266], [-3.792, 0.59, -16.221], [-6.494, 0.718, -16.147], [-10.594, 3.49, -15.529], [-0.02, 3.306, -15.532], [-4.808, 3.466, -15.29], [-7.81, 4.267, -14.757], [-13.061, 4.78, -14.439], [-13.591, 2.018, -14.37], [-2.225, 1.606, -14.172], [-15.787, 0.22, -13.893], [-4.962, 0.718, -13.594], [-10.951, 0.86, -13.632], [-7.958, 1.263, -13.535], [-7.975, 3.997, -12.23], [-4.068, 4.474, -12.147], [-2.068, 2.98, -12.165], [-5.781, 2.688, -12.068], [-11.973, 4.404, -12.11], [-14.024, 2.949, -12.102], [-10.178, 2.709, -12.069], [-0.017, 4.329, -12.038], [-8.009, 5.608, -10.177], [-2.041, 1.504, -10.117], [-14.041, 1.456, -10.097], [-0.025, 0.072, -10.05], [-5.987, 1.382, -10.004], [-3.988, 5.662, -10.002], [-10.028, 1.392, -10.008], [-12.05, 0.019, -10.012], [-8.019, 4.271, -8.076], [-14.062, 2.835, -8.051], [-1.994, 2.834, -8.042], [-0.005, 4.29, -8.048], [-6.024, 2.832, -8.026], [-10.017, 2.836, -8.024], [-12.048, 4.243, -8.031], [-3.997, 4.24, -8.014], [-14.047, 1.419, -6.02], [-10.033, 1.419, -6.02], [-6.02, 1.419, -6.02], [-2.007, 1.419, -6.02], [-12.04, 0.0, -6.02], [-8.027, 0.0, -6.02], [-4.013, 0.0, -6.02], [0.0, 0.0, -6.02], [-12.04, 4.257, -4.013], [-8.027, 4.257, -4.013], [-4.013, 4.257, -4.013], [0.0, 4.257, -4.013], [-10.033, 2.838, -4.013], [-6.02, 2.838, -4.013], [-2.007, 2.838, -4.013], [-14.047, 2.838, -4.013], [-10.033, 1.419, -2.007], [-6.02, 1.419, -2.007], [-2.007, 1.419, -2.007], [-14.047, 1.419, -2.007], [-8.027, 0.0, -2.007], [-4.013, 0.0, -2.007], [0.0, 0.0, -2.007], [-12.04, 0.0, -2.007], [-8.027, 4.257, 0.0], [-4.013, 4.257, 0.0], [0.0, 4.257, 0.0], [-12.04, 4.257, 0.0], [-6.02, 2.838, 0.0], [-2.007, 2.838, 0.0], [-14.047, 2.838, 0.0], [-10.033, 2.838, 0.0], [-6.02, 1.419, 2.007], [-2.007, 1.419, 2.007], [-14.047, 1.419, 2.007], [-10.033, 1.419, 2.007], [-4.013, 0.0, 2.007], [0.0, 0.0, 2.007], [-12.04, 0.0, 2.007], [-8.027, 0.0, 2.007], [-4.013, 4.257, 4.013], [0.0, 4.257, 4.013], [-12.04, 4.257, 4.013], [-8.027, 4.257, 4.013], [-2.007, 2.838, 4.013], [-14.047, 2.838, 4.013], [-10.033, 2.838, 4.013], [-6.02, 2.838, 4.013], [-2.007, 1.419, 6.02], [-14.047, 1.419, 6.02], [-10.033, 1.419, 6.02], [-6.02, 1.419, 6.02], [0.0, 0.0, 6.02], [-12.04, 0.0, 6.02], [-8.027, 0.0, 6.02], [-4.013, 0.0, 6.02], [-4.003, 4.255, 8.02], [-0.013, 4.26, 8.031], [-14.044, 2.845, 8.035], [-6.029, 2.845, 8.034], [-8.033, 4.261, 8.047], [-12.041, 4.263, 8.049], [-2.006, 2.824, 8.048], [-10.038, 2.818, 8.041], [-4.008, 0.044, 9.991], [-0.011, 0.042, 10.012], [-14.051, 1.416, 10.037], [-6.024, 1.414, 10.034], [-10.037, 1.335, 10.023], [-8.004, 5.618, 10.106], [-12.072, 5.615, 10.112], [-2.01, 1.5, 10.132], [-10.035, 2.702, 12.031], [-4.093, 4.48, 12.088], [-15.98, 4.474, 12.12], [-7.982, 4.108, 12.114], [-5.89, 2.694, 12.147], [-2.015, 3.099, 12.131], [-12.094, 4.096, 12.124], [-14.181, 2.675, 12.162], [-4.783, 0.686, 13.656], [-15.232, 0.708, 13.666], [-9.962, 1.088, 13.907], [-12.51, 5.166, 14.33], [-1.923, 2.0, 14.335], [-7.484, 5.148, 14.325], [-7.183, 2.314, 14.523], [-12.731, 2.322, 14.533], [-1.858, 4.838, 14.572], [-4.559, 3.585, 15.06], [-15.311, 3.584, 15.114], [-9.991, 3.751, 15.115], [-13.989, 0.632, 16.451], [-5.96, 0.586, 16.421], [-3.275, 0.736, 16.417], [-0.612, 0.843, 16.521], [-8.612, 0.857, 16.512], [-11.333, 0.827, 16.507], [-12.653, 3.62, 17.752], [-7.276, 3.581, 17.677], [-1.907, 3.58, 17.729], [-15.256, 2.177, 18.502], [-10.004, 2.189, 18.495], [-4.595, 2.124, 18.389], [-15.31, 5.025, 18.502], [-9.964, 5.022, 18.424], [-4.585, 4.967, 18.43], [-12.657, 0.788, 19.432], [-7.294, 0.75, 19.355], [-1.898, 0.743, 19.437], [-13.976, 3.621, 20.576], [-8.621, 3.574, 20.419], [-3.264, 3.59, 20.464], [-11.308, 3.646, 20.501], [-5.924, 3.508, 20.417], [-0.574, 3.65, 20.519], [-9.994, 0.774, 21.445], [-4.581, 0.74, 21.383], [-15.272, 0.787, 21.548], [-12.624, 5.081, 22.54], [-7.265, 4.954, 22.33], [-1.963, 5.081, 22.458], [-12.598, 2.233, 22.552], [-7.278, 2.107, 22.387], [-1.898, 2.228, 22.428], [-9.957, 3.684, 23.228], [-4.685, 3.557, 23.479], [-15.242, 3.581, 23.412]]}, "structure_relaxed_in_r2scan": {"lattice_angstrom": [[0.0, 5.676, 0.0], [-16.053, 0.0, 0.0], [-7.45, 0.203, 40.659]], "species": ["Au", "Au", "Au", "Au", "Au", "Au", "Ca", "Ca", "Ca", "Au", "Au", "Au", "Au", "Au", "Au", "Au", "Ca", "Ge", "Ge", "Ge", "Ge", "Ge", "Ge", "Ge", "Ge", "Ge", "Ge", "Ge", "Ge", "Ge", "Ge", "Ge", "Ge", "Ge", "Ge", "Ge", "Ge", "Ge", "Ge", "Ge", "Ge", "Ge", "Ge", "Ge", "Ge", "Ge", "Ge", "Ge", "Ge", "Ge", "Ge", "Ge", "Ge", "Ge", "Ge", "Ge", "Ge", "Ge", "Ge", "Ge", "Ge", "Ge", "Ge", "Ge", "Ge", "Ge", "Ge", "Ge", "Ge", "Ge", "Ge", "Ge", "Ge", "Ge", "Ge", "Ge", "Ge", "Ge", "Ge", "Ge", "Ge", "Ge", "Ge", "Ge", "Ge", "Ge", "Ge", "Ge", "Ge", "Ge", "Ge", "Ge", "Ge", "Ge", "Ge", "Ge", "Ge", "Ge", "Ge", "Ge", "Ge", "Ge", "Ge", "Ge", "Ge", "Ge", "Ge", "Ge", "Ge", "Ge", "Ge", "Ge", "Ge", "Ge", "Ge", "Ge", "Ge", "Ge", "Ge", "Ge", "Ge", "Au", "Au", "Au", "Au", "Au", "Au", "Au", "Au", "Au", "Ca", "Ca", "Ca", "Au", "Au", "Au", "Au", "Au", "Au", "Ca", "Ca", "Ca", "Au", "Au", "Au", "Au", "Au", "Au", "Au", "Au", "Au", "Au", "Au", "Au", "Au", "Au", "Au", "Ca", "Ca", "Ca", "Au", "Au", "Au", "Au", "Au", "Au", "Au", "Au", "Au"], "cartesian_positions_angstrom": [[-14.521, 0.405, -16.436], [-1.208, 0.328, -16.399], [-11.896, 0.817, -16.358], [-9.164, 0.689, -16.229], [-3.803, 0.566, -16.195], [-6.508, 0.764, -16.122], [-10.598, 3.509, -15.478], [-0.042, 3.284, -15.451], [-4.812, 3.46, -15.23], [-7.802, 4.285, -14.724], [-13.047, 4.847, -14.382], [-13.586, 2.04, -14.336], [-2.228, 1.591, -14.164], [-15.782, 0.211, -13.858], [-4.958, 0.732, -13.561], [-10.95, 0.926, -13.605], [-7.946, 1.292, -13.51], [-7.963, 4.0, -12.202], [-4.06, 4.46, -12.132], [-2.068, 2.953, -12.142], [-5.777, 2.701, -12.032], [-12.014, 4.372, -12.072], [-14.032, 2.908, -12.045], [-10.172, 2.745, -12.034], [-0.012, 4.299, -12.014], [-8.011, 5.607, -10.156], [-2.033, 1.493, -10.096], [-14.049, 1.422, -10.061], [-0.03, 0.052, -10.039], [-5.986, 1.375, -9.995], [-3.983, 5.663, -10.002], [-10.027, 1.393, -10.005], [-12.045, 0.018, -10.006], [-8.02, 4.255, -8.06], [-14.057, 2.846, -8.046], [-1.998, 2.838, -8.04], [-0.009, 4.278, -8.038], [-6.028, 2.834, -8.022], [-10.012, 2.834, -8.02], [-12.04, 4.238, -8.031], [-3.999, 4.239, -8.016], [-14.047, 1.419, -6.02], [-10.033, 1.419, -6.02], [-6.02, 1.419, -6.02], [-2.007, 1.419, -6.02], [-12.04, 0.0, -6.02], [-8.027, 0.0, -6.02], [-4.013, 0.0, -6.02], [0.0, 0.0, -6.02], [-12.04, 4.257, -4.013], [-8.027, 4.257, -4.013], [-4.013, 4.257, -4.013], [0.0, 4.257, -4.013], [-10.033, 2.838, -4.013], [-6.02, 2.838, -4.013], [-2.007, 2.838, -4.013], [-14.047, 2.838, -4.013], [-10.033, 1.419, -2.007], [-6.02, 1.419, -2.007], [-2.007, 1.419, -2.007], [-14.047, 1.419, -2.007], [-8.027, 0.0, -2.007], [-4.013, 0.0, -2.007], [0.0, 0.0, -2.007], [-12.04, 0.0, -2.007], [-8.027, 4.257, 0.0], [-4.013, 4.257, 0.0], [0.0, 4.257, 0.0], [-12.04, 4.257, 0.0], [-6.02, 2.838, 0.0], [-2.007, 2.838, 0.0], [-14.047, 2.838, 0.0], [-10.033, 2.838, 0.0], [-6.02, 1.419, 2.007], [-2.007, 1.419, 2.007], [-14.047, 1.419, 2.007], [-10.033, 1.419, 2.007], [-4.013, 0.0, 2.007], [0.0, 0.0, 2.007], [-12.04, 0.0, 2.007], [-8.027, 0.0, 2.007], [-4.013, 4.257, 4.013], [0.0, 4.257, 4.013], [-12.04, 4.257, 4.013], [-8.027, 4.257, 4.013], [-2.007, 2.838, 4.013], [-14.047, 2.838, 4.013], [-10.033, 2.838, 4.013], [-6.02, 2.838, 4.013], [-2.007, 1.419, 6.02], [-14.047, 1.419, 6.02], [-10.033, 1.419, 6.02], [-6.02, 1.419, 6.02], [0.0, 0.0, 6.02], [-12.04, 0.0, 6.02], [-8.027, 0.0, 6.02], [-4.013, 0.0, 6.02], [-3.999, 4.251, 8.02], [-0.014, 4.258, 8.03], [-14.045, 2.852, 8.034], [-6.024, 2.849, 8.032], [-8.029, 4.253, 8.05], [-12.041, 4.256, 8.052], [-2.004, 2.833, 8.046], [-10.036, 2.825, 8.038], [-4.003, 0.034, 9.99], [-0.013, 0.041, 10.011], [-14.057, 1.418, 10.031], [-6.016, 1.412, 10.026], [-10.035, 1.354, 10.021], [-8.004, 5.643, 10.094], [-12.07, 5.643, 10.101], [-2.01, 1.486, 10.124], [-10.034, 2.738, 12.02], [-4.085, 4.438, 12.073], [-15.993, 4.432, 12.1], [-7.991, 4.144, 12.105], [-5.93, 2.733, 12.112], [-2.014, 3.064, 12.137], [-12.083, 4.131, 12.111], [-14.145, 2.715, 12.136], [-4.907, 0.696, 13.486], [-15.15, 0.7, 13.515], [-9.964, 1.078, 13.858], [-12.507, 5.132, 14.352], [-1.891, 2.013, 14.369], [-7.501, 5.129, 14.349], [-7.206, 2.297, 14.529], [-12.72, 2.291, 14.543], [-1.833, 4.852, 14.608], [-4.56, 3.578, 15.061], [-15.291, 3.572, 15.138], [-9.991, 3.72, 15.168], [-14.006, 0.572, 16.42], [-5.964, 0.547, 16.408], [-3.284, 0.738, 16.389], [-0.626, 0.89, 16.551], [-8.614, 0.873, 16.513], [-11.339, 0.82, 16.498], [-12.648, 3.638, 17.681], [-7.281, 3.573, 17.603], [-1.907, 3.583, 17.658], [-15.216, 2.18, 18.476], [-10.033, 2.228, 18.449], [-4.592, 2.124, 18.337], [-15.321, 5.023, 18.475], [-9.948, 5.05, 18.406], [-4.58, 4.96, 18.394], [-12.65, 0.798, 19.474], [-7.313, 0.736, 19.422], [-1.873, 0.754, 19.518], [-13.992, 3.604, 20.565], [-8.63, 3.573, 20.392], [-3.273, 3.59, 20.424], [-11.313, 3.713, 20.461], [-5.931, 3.46, 20.362], [-0.578, 3.675, 20.487], [-9.977, 0.788, 21.385], [-4.593, 0.732, 21.322], [-15.272, 0.781, 21.493], [-12.644, 5.099, 22.468], [-7.23, 4.953, 22.246], [-1.99, 5.094, 22.391], [-12.54, 2.231, 22.456], [-7.294, 2.104, 22.327], [-1.89, 2.227, 22.337], [-9.971, 3.731, 23.2], [-4.74, 3.544, 23.48], [-15.186, 3.551, 23.379]]}}, {"contact_face": "(100)", "contact_strains_percent": [2.9, -2.9], "area_angstrom2": 91.1, "formula": "Au45Ca13Ge104", "electron_barrier_eV": 0.56, "hole_barrier_eV": 0.09, "interface_energy_J_per_m2": 0.36, "rough_electron_barriers_at_the_semiconductors_upper_and_lower_faces_from_the_field_in_its_middle_eV": [0.5, 0.62], "k_mesh": [4, 2, 1], "largest_force_eV_per_angstrom": 0.054, "relaxation_settled": true, "thickest_mixed_layer_angstrom": 2.4, "contact_atoms": 58, "contact_atoms_over_3.6_angstrom_from_the_semiconductors": 31, "structure_from_the_learned_potential": {"lattice_angstrom": [[-8.027, 0.0, 0.0], [-4.013, -11.351, 0.0], [-2.086, -5.02, 39.204]], "species": ["Au", "Au", "Au", "Au", "Au", "Au", "Au", "Au", "Ca", "Au", "Ge", "Au", "Au", "Au", "Ca", "Au", "Ca", "Au", "Ca", "Au", "Ge", "Ge", "Ge", "Ge", "Ge", "Ge", "Ge", "Ge", "Ge", "Ge", "Ge", "Ge", "Ge", "Ge", "Ge", "Ge", "Ge", "Ge", "Ge", "Ge", "Ge", "Ge", "Ge", "Ge", "Ge", "Ge", "Ge", "Ge", "Ge", "Ge", "Ge", "Ge", "Ge", "Ge", "Ge", "Ge", "Ge", "Ge", "Ge", "Ge", "Ge", "Ge", "Ge", "Ge", "Ge", "Ge", "Ge", "Ge", "Ge", "Ge", "Ge", "Ge", "Ge", "Ge", "Ge", "Ge", "Ge", "Ge", "Ge", "Ge", "Ge", "Ge", "Ge", "Ge", "Ge", "Ge", "Ge", "Ge", "Ge", "Ge", "Ge", "Ge", "Ge", "Ge", "Ge", "Ge", "Ge", "Ge", "Ge", "Ge", "Ge", "Ge", "Ge", "Ge", "Ge", "Ge", "Ge", "Ge", "Ge", "Ge", "Ge", "Ge", "Ge", "Ge", "Ge", "Ge", "Ge", "Ge", "Ge", "Ge", "Ge", "Ge", "Ca", "Ca", "Au", "Ca", "Au", "Au", "Ge", "Au", "Au", "Au", "Au", "Au", "Au", "Au", "Au", "Au", "Au", "Au", "Au", "Ca", "Ca", "Ca", "Au", "Au", "Au", "Au", "Au", "Au", "Au", "Au", "Au", "Au", "Au", "Au", "Au", "Au", "Au", "Ca", "Ca", "Ca"], "cartesian_positions_angstrom": [[-7.285, -0.857, -17.129], [-5.14, -2.922, -16.867], [-7.086, -8.535, -16.544], [-3.03, -4.637, -16.328], [-9.117, -6.552, -16.309], [-5.003, -10.293, -16.409], [-7.962, -11.277, -16.3], [-8.139, -3.569, -16.218], [-4.047, -7.378, -15.235], [-3.201, -2.258, -14.906], [-7.167, -6.928, -14.671], [-5.864, -4.738, -14.861], [-9.399, -9.2, -14.802], [-0.718, -1.116, -14.654], [-5.921, -1.092, -14.465], [-3.843, -9.921, -13.694], [-6.888, -10.476, -13.671], [-3.485, -4.672, -13.471], [-8.538, -4.578, -13.451], [-7.807, -7.326, -12.212], [-10.085, -8.545, -12.265], [-5.44, -8.421, -12.212], [-8.201, -1.599, -12.181], [-6.054, -3.088, -12.179], [-4.205, -1.373, -12.063], [-3.722, -6.689, -11.99], [-2.336, -2.903, -11.882], [-8.024, -5.81, -10.178], [-5.955, -9.862, -10.158], [-10.088, -9.916, -10.148], [-8.049, -0.071, -10.155], [-8.043, -11.274, -10.081], [-6.064, -4.295, -10.025], [-1.96, -4.281, -9.888], [-3.99, -5.61, -9.851], [-10.044, -8.545, -8.07], [-8.041, -7.094, -8.068], [-6.041, -8.54, -8.06], [-3.996, -1.381, -8.06], [-6.014, -2.828, -8.043], [-8.001, -1.385, -8.051], [-1.969, -2.795, -7.978], [-4.029, -7.144, -7.979], [-10.033, -9.932, -6.02], [-6.02, -9.932, -6.02], [-6.02, -4.257, -6.02], [-2.007, -4.257, -6.02], [-8.027, -5.676, -6.02], [-4.013, -5.676, -6.02], [-8.027, -11.351, -6.02], [-4.013, -11.351, -6.02], [-8.027, -7.095, -4.013], [-4.013, -7.095, -4.013], [-4.013, -1.419, -4.013], [-8.027, -1.419, -4.013], [-6.02, -2.838, -4.013], [-2.007, -2.838, -4.013], [-6.02, -8.514, -4.013], [-10.033, -8.514, -4.013], [-6.02, -4.257, -2.007], [-2.007, -4.257, -2.007], [-6.02, -9.932, -2.007], [-10.033, -9.932, -2.007], [-8.027, -11.351, -2.007], [-4.013, -11.351, -2.007], [-4.013, -5.676, -2.007], [-8.027, -5.676, -2.007], [-4.013, -1.419, 0.0], [-8.027, -1.419, 0.0], [-4.013, -7.095, 0.0], [-8.027, -7.095, 0.0], [-6.02, -8.514, 0.0], [-10.033, -8.514, 0.0], [-2.007, -2.838, 0.0], [-6.02, -2.838, 0.0], [-6.02, -9.932, 2.007], [-10.033, -9.932, 2.007], [-2.007, -4.257, 2.007], [-6.02, -4.257, 2.007], [-4.013, -5.676, 2.007], [-8.027, -5.676, 2.007], [-4.013, -11.351, 2.007], [-8.027, -11.351, 2.007], [-4.013, -7.095, 4.013], [-8.027, -7.095, 4.013], [-8.027, -1.419, 4.013], [-4.013, -1.419, 4.013], [-2.007, -2.838, 4.013], [-6.02, -2.838, 4.013], [-10.033, -8.514, 4.013], [-6.02, -8.514, 4.013], [-2.007, -4.257, 6.02], [-6.02, -4.257, 6.02], [-10.033, -9.932, 6.02], [-6.02, -9.932, 6.02], [-4.013, -11.351, 6.02], [-8.027, -11.351, 6.02], [-8.027, -5.676, 6.02], [-4.013, -5.676, 6.02], [-4.026, -7.097, 7.98], [-10.056, -8.495, 8.014], [-8.01, -1.454, 8.029], [-6.031, -8.516, 8.042], [-4.027, -1.379, 8.062], [-2.011, -2.852, 8.065], [-8.03, -7.078, 8.068], [-5.986, -2.886, 8.066], [-8.168, -11.167, 9.995], [-0.051, -0.024, 10.021], [-3.861, -5.822, 10.048], [-6.051, -9.941, 10.056], [-10.255, -9.713, 10.13], [-1.945, -4.277, 10.096], [-5.917, -4.368, 10.083], [-7.964, -5.733, 10.158], [-3.413, -7.747, 11.652], [-4.098, -1.334, 11.886], [-6.035, -2.836, 12.024], [-7.997, -7.31, 12.093], [-2.163, -2.826, 12.107], [-8.079, -1.394, 12.084], [-5.789, -8.579, 12.106], [-9.55, -9.857, 13.212], [-4.923, -5.625, 13.255], [-10.156, -6.852, 13.67], [-8.076, -4.026, 14.044], [-3.438, -0.377, 14.066], [-2.844, -3.793, 14.393], [-5.582, -9.884, 14.281], [-7.804, -0.327, 14.373], [-5.418, -2.559, 14.558], [-7.403, -6.982, 14.545], [-10.311, -8.686, 15.867], [-6.054, -4.978, 15.982], [-2.037, -1.386, 16.114], [-3.273, -5.968, 16.142], [-5.183, -7.968, 16.069], [-7.469, -9.604, 16.104], [-5.506, -0.135, 16.106], [-7.314, -2.13, 16.563], [-9.421, -4.14, 16.835], [-8.207, -6.902, 17.52], [-4.251, -2.944, 17.573], [-4.291, -10.588, 17.56], [-1.098, -2.03, 18.757], [-9.305, -9.891, 18.36], [-5.181, -6.038, 18.412], [-7.2, -4.022, 18.534], [-3.125, -0.129, 18.51], [-3.205, -7.805, 18.431], [-2.352, -4.954, 19.464], [-6.253, -1.175, 19.468], [-6.184, -8.846, 19.566], [-5.12, -3.936, 20.388], [-1.256, -0.202, 20.879], [-9.14, -7.938, 20.268], [-3.124, -2.147, 20.676], [-11.282, -9.798, 20.497], [-7.136, -6.016, 20.384], [-4.22, -6.904, 21.308], [-8.119, -3.123, 21.395], [-8.356, -10.712, 21.322]]}, "structure_relaxed_in_r2scan": {"lattice_angstrom": [[-8.027, 0.0, 0.0], [-4.013, -11.351, 0.0], [-2.045, -5.067, 39.078]], "species": ["Au", "Au", "Au", "Au", "Au", "Au", "Au", "Au", "Ca", "Au", "Ge", "Au", "Au", "Au", "Ca", "Au", "Ca", "Au", "Ca", "Au", "Ge", "Ge", "Ge", "Ge", "Ge", "Ge", "Ge", "Ge", "Ge", "Ge", "Ge", "Ge", "Ge", "Ge", "Ge", "Ge", "Ge", "Ge", "Ge", "Ge", "Ge", "Ge", "Ge", "Ge", "Ge", "Ge", "Ge", "Ge", "Ge", "Ge", "Ge", "Ge", "Ge", "Ge", "Ge", "Ge", "Ge", "Ge", "Ge", "Ge", "Ge", "Ge", "Ge", "Ge", "Ge", "Ge", "Ge", "Ge", "Ge", "Ge", "Ge", "Ge", "Ge", "Ge", "Ge", "Ge", "Ge", "Ge", "Ge", "Ge", "Ge", "Ge", "Ge", "Ge", "Ge", "Ge", "Ge", "Ge", "Ge", "Ge", "Ge", "Ge", "Ge", "Ge", "Ge", "Ge", "Ge", "Ge", "Ge", "Ge", "Ge", "Ge", "Ge", "Ge", "Ge", "Ge", "Ge", "Ge", "Ge", "Ge", "Ge", "Ge", "Ge", "Ge", "Ge", "Ge", "Ge", "Ge", "Ge", "Ge", "Ge", "Ge", "Ca", "Ca", "Au", "Ca", "Au", "Au", "Ge", "Au", "Au", "Au", "Au", "Au", "Au", "Au", "Au", "Au", "Au", "Au", "Au", "Ca", "Ca", "Ca", "Au", "Au", "Au", "Au", "Au", "Au", "Au", "Au", "Au", "Au", "Au", "Au", "Au", "Au", "Au", "Ca", "Ca", "Ca"], "cartesian_positions_angstrom": [[-7.354, -0.843, -17.109], [-5.114, -2.94, -16.802], [-7.125, -8.52, -16.493], [-2.929, -4.538, -16.201], [-9.121, -6.519, -16.236], [-5.022, -10.236, -16.351], [-7.936, -11.248, -16.217], [-8.113, -3.522, -16.202], [-4.047, -7.288, -15.164], [-3.264, -2.205, -14.73], [-7.124, -6.888, -14.641], [-5.922, -4.562, -14.682], [-9.373, -9.146, -14.72], [-0.735, -1.023, -14.608], [-5.96, -1.013, -14.446], [-3.846, -9.822, -13.665], [-6.891, -10.432, -13.576], [-3.487, -4.673, -13.406], [-8.615, -4.61, -13.468], [-7.764, -7.309, -12.201], [-10.008, -8.485, -12.229], [-5.444, -8.384, -12.156], [-8.23, -1.639, -12.178], [-6.072, -3.107, -12.203], [-4.193, -1.42, -12.066], [-3.696, -6.727, -11.987], [-2.336, -2.935, -11.826], [-8.005, -5.833, -10.152], [-5.945, -9.871, -10.14], [-10.104, -9.909, -10.16], [-8.05, -0.096, -10.165], [-8.047, -11.262, -10.094], [-6.069, -4.303, -10.034], [-1.956, -4.326, -9.862], [-3.998, -5.631, -9.857], [-10.058, -8.552, -8.069], [-8.048, -7.121, -8.052], [-6.043, -8.543, -8.044], [-3.993, -1.385, -8.071], [-6.01, -2.831, -8.05], [-7.997, -1.393, -8.052], [-1.964, -2.797, -7.98], [-4.037, -7.145, -7.972], [-10.033, -9.932, -6.02], [-6.02, -9.932, -6.02], [-6.02, -4.257, -6.02], [-2.007, -4.257, -6.02], [-8.027, -5.676, -6.02], [-4.013, -5.676, -6.02], [-8.027, -11.351, -6.02], [-4.013, -11.351, -6.02], [-8.027, -7.095, -4.013], [-4.013, -7.095, -4.013], [-4.013, -1.419, -4.013], [-8.027, -1.419, -4.013], [-6.02, -2.838, -4.013], [-2.007, -2.838, -4.013], [-6.02, -8.514, -4.013], [-10.033, -8.514, -4.013], [-6.02, -4.257, -2.007], [-2.007, -4.257, -2.007], [-6.02, -9.932, -2.007], [-10.033, -9.932, -2.007], [-8.027, -11.351, -2.007], [-4.013, -11.351, -2.007], [-4.013, -5.676, -2.007], [-8.027, -5.676, -2.007], [-4.013, -1.419, 0.0], [-8.027, -1.419, 0.0], [-4.013, -7.095, 0.0], [-8.027, -7.095, 0.0], [-6.02, -8.514, 0.0], [-10.033, -8.514, 0.0], [-2.007, -2.838, 0.0], [-6.02, -2.838, 0.0], [-6.02, -9.932, 2.007], [-10.033, -9.932, 2.007], [-2.007, -4.257, 2.007], [-6.02, -4.257, 2.007], [-4.013, -5.676, 2.007], [-8.027, -5.676, 2.007], [-4.013, -11.351, 2.007], [-8.027, -11.351, 2.007], [-4.013, -7.095, 4.013], [-8.027, -7.095, 4.013], [-8.027, -1.419, 4.013], [-4.013, -1.419, 4.013], [-2.007, -2.838, 4.013], [-6.02, -2.838, 4.013], [-10.033, -8.514, 4.013], [-6.02, -8.514, 4.013], [-2.007, -4.257, 6.02], [-6.02, -4.257, 6.02], [-10.033, -9.932, 6.02], [-6.02, -9.932, 6.02], [-4.013, -11.351, 6.02], [-8.027, -11.351, 6.02], [-8.027, -5.676, 6.02], [-4.013, -5.676, 6.02], [-4.03, -7.111, 7.968], [-10.053, -8.491, 7.99], [-8.01, -1.451, 8.04], [-6.028, -8.53, 8.054], [-4.036, -1.377, 8.06], [-2.013, -2.843, 8.068], [-8.026, -7.087, 8.055], [-5.991, -2.892, 8.08], [-8.142, -11.164, 10.008], [-0.053, -0.044, 10.056], [-3.874, -5.85, 10.046], [-6.03, -9.913, 10.111], [-10.237, -9.722, 10.096], [-1.967, -4.298, 10.077], [-5.938, -4.401, 10.091], [-7.999, -5.766, 10.149], [-3.366, -7.752, 11.666], [-4.082, -1.328, 11.904], [-6.003, -2.844, 12.017], [-8.114, -7.466, 11.997], [-2.192, -2.867, 12.084], [-8.087, -1.467, 12.087], [-5.773, -8.527, 12.192], [-9.788, -9.936, 13.194], [-4.804, -5.607, 13.246], [-10.055, -6.863, 13.701], [-8.049, -4.007, 14.046], [-3.497, -0.227, 14.017], [-2.807, -3.76, 14.414], [-5.551, -9.812, 14.37], [-7.933, -0.408, 14.345], [-5.411, -2.549, 14.545], [-7.28, -6.936, 14.383], [-10.259, -8.651, 15.886], [-6.027, -4.956, 15.973], [-2.084, -1.35, 16.084], [-3.22, -5.994, 16.12], [-5.248, -7.854, 16.14], [-7.425, -9.669, 16.171], [-5.626, -0.054, 15.99], [-7.284, -2.156, 16.553], [-9.474, -4.068, 16.849], [-8.188, -6.888, 17.42], [-4.271, -2.87, 17.569], [-4.291, -10.539, 17.447], [-1.078, -1.99, 18.71], [-9.302, -9.951, 18.326], [-5.132, -5.988, 18.404], [-7.221, -4.059, 18.494], [-3.015, -0.031, 18.538], [-3.205, -7.819, 18.43], [-2.394, -4.925, 19.43], [-6.368, -1.15, 19.376], [-6.147, -8.807, 19.598], [-5.144, -3.905, 20.33], [-1.246, -0.204, 20.915], [-9.086, -7.934, 20.182], [-3.114, -2.138, 20.605], [-11.218, -9.85, 20.425], [-7.09, -6.018, 20.392], [-4.2, -6.915, 21.3], [-8.126, -3.137, 21.359], [-8.336, -10.734, 21.31]]}}, {"contact_face": "(110)", "contact_strains_percent": [2.9, 2.9], "area_angstrom2": 45.6, "formula": "Au24Ca8Ge52", "electron_barrier_eV": 0.67, "hole_barrier_eV": -0.02, "interface_energy_J_per_m2": 0.35, "k_mesh": [6, 4, 1], "largest_force_eV_per_angstrom": 0.059, "relaxation_settled": true, "thickest_mixed_layer_angstrom": 0.0, "contact_atoms": 32, "contact_atoms_over_3.6_angstrom_from_the_semiconductors": 24, "structure_from_the_learned_potential": {"lattice_angstrom": [[0.0, 5.676, 0.0], [-8.027, 0.0, 0.0], [-1.0, -2.376, 41.226]], "species": ["Au", "Ca", "Au", "Au", "Au", "Au", "Ca", "Au", "Ca", "Ca", "Ge", "Ge", "Ge", "Ge", "Ge", "Ge", "Ge", "Ge", "Ge", "Ge", "Ge", "Ge", "Ge", "Ge", "Ge", "Ge", "Ge", "Ge", "Ge", "Ge", "Ge", "Ge", "Ge", "Ge", "Ge", "Ge", "Ge", "Ge", "Ge", "Ge", "Ge", "Ge", "Ge", "Ge", "Ge", "Ge", "Ge", "Ge", "Ge", "Ge", "Ge", "Ge", "Ge", "Ge", "Ge", "Ge", "Ge", "Ge", "Ge", "Ge", "Ge", "Ge", "Ca", "Au", "Au", "Au", "Ca", "Au", "Au", "Au", "Au", "Au", "Au", "Ca", "Au", "Au", "Au", "Au", "Au", "Ca", "Au", "Au", "Au", "Au"], "cartesian_positions_angstrom": [[-3.026, 4.803, -17.671], [-5.228, 2.284, -17.424], [-0.115, 0.606, -17.051], [-0.082, 3.432, -17.037], [-2.623, 1.396, -15.906], [-5.084, 5.381, -15.846], [-2.332, 4.232, -14.842], [-7.349, 4.602, -14.601], [-0.003, 1.667, -14.145], [-4.198, 1.238, -13.416], [-0.029, 4.35, -12.15], [-4.018, 4.279, -12.161], [-6.099, 2.86, -12.097], [-1.989, 2.785, -12.086], [-4.013, 5.638, -10.068], [-8.013, 0.058, -10.075], [-5.993, 1.466, -10.06], [-2.018, 1.442, -10.036], [0.006, 4.272, -8.068], [-4.017, 4.261, -8.031], [-6.018, 2.831, -8.025], [-2.006, 2.845, -8.022], [-6.02, 1.419, -6.02], [-2.007, 1.419, -6.02], [-4.013, 0.0, -6.02], [0.0, 0.0, -6.02], [-4.013, 4.257, -4.013], [0.0, 4.257, -4.013], [-2.007, 2.838, -4.013], [-6.02, 2.838, -4.013], [-2.007, 1.419, -2.007], [-6.02, 1.419, -2.007], [0.0, 0.0, -2.007], [-4.013, 0.0, -2.007], [0.0, 4.257, 0.0], [-4.013, 4.257, 0.0], [-6.02, 2.838, 0.0], [-2.007, 2.838, 0.0], [-6.02, 1.419, 2.007], [-2.007, 1.419, 2.007], [-4.013, 0.0, 2.007], [0.0, 0.0, 2.007], [-4.013, 4.257, 4.013], [0.0, 4.257, 4.013], [-2.007, 2.838, 4.013], [-6.02, 2.838, 4.013], [-2.007, 1.419, 6.02], [-6.02, 1.419, 6.02], [0.0, 0.0, 6.02], [-4.013, 0.0, 6.02], [-8.007, 4.227, 8.0], [-2.031, 2.866, 8.0], [-4.033, 4.292, 8.064], [-5.996, 2.8, 8.073], [-0.027, 5.672, 9.962], [-2.002, 1.42, 9.964], [-6.03, 1.401, 10.135], [-3.977, 5.634, 10.152], [-0.188, 4.414, 12.047], [-1.879, 2.621, 12.088], [-6.114, 2.955, 12.122], [-3.862, 4.111, 12.179], [-6.069, 0.008, 13.673], [-0.984, 0.834, 13.627], [-3.269, 5.2, 14.372], [-6.95, 2.646, 14.504], [-2.117, 2.565, 15.907], [-0.207, 5.123, 15.912], [-5.115, 4.038, 16.151], [-5.02, 1.237, 16.262], [-7.256, 2.598, 17.19], [-2.897, 5.418, 17.09], [-4.109, 2.66, 18.694], [-6.223, 5.43, 18.678], [-1.109, 4.009, 18.669], [-1.101, 1.16, 18.658], [-3.163, 5.419, 19.863], [-7.122, 2.595, 19.961], [-0.267, 5.435, 21.386], [-2.036, 2.585, 21.27], [-5.12, 1.182, 21.209], [-5.115, 4.029, 21.278], [-7.17, 2.653, 22.714], [-3.021, 5.463, 22.65]]}, "structure_relaxed_in_r2scan": {"lattice_angstrom": [[0.0, 5.676, 0.0], [-8.027, 0.0, 0.0], [-0.978, -2.383, 41.138]], "species": ["Au", "Ca", "Au", "Au", "Au", "Au", "Ca", "Au", "Ca", "Ca", "Ge", "Ge", "Ge", "Ge", "Ge", "Ge", "Ge", "Ge", "Ge", "Ge", "Ge", "Ge", "Ge", "Ge", "Ge", "Ge", "Ge", "Ge", "Ge", "Ge", "Ge", "Ge", "Ge", "Ge", "Ge", "Ge", "Ge", "Ge", "Ge", "Ge", "Ge", "Ge", "Ge", "Ge", "Ge", "Ge", "Ge", "Ge", "Ge", "Ge", "Ge", "Ge", "Ge", "Ge", "Ge", "Ge", "Ge", "Ge", "Ge", "Ge", "Ge", "Ge", "Ca", "Au", "Au", "Au", "Ca", "Au", "Au", "Au", "Au", "Au", "Au", "Ca", "Au", "Au", "Au", "Au", "Au", "Ca", "Au", "Au", "Au", "Au"], "cartesian_positions_angstrom": [[-3.045, 4.752, -17.621], [-5.245, 2.322, -17.369], [-0.143, 0.597, -17.021], [-0.061, 3.415, -17.043], [-2.626, 1.397, -15.886], [-5.095, 5.403, -15.843], [-2.345, 4.227, -14.818], [-7.386, 4.595, -14.62], [-0.003, 1.676, -14.129], [-4.17, 1.236, -13.375], [0.004, 4.35, -12.144], [-4.018, 4.25, -12.167], [-6.095, 2.843, -12.079], [-1.968, 2.801, -12.066], [-4.008, 5.637, -10.088], [-8.012, 0.053, -10.061], [-5.999, 1.452, -10.049], [-2.009, 1.433, -10.034], [0.004, 4.26, -8.061], [-4.012, 4.264, -8.036], [-6.015, 2.837, -8.024], [-2.006, 2.844, -8.025], [-6.02, 1.419, -6.02], [-2.007, 1.419, -6.02], [-4.013, 0.0, -6.02], [0.0, 0.0, -6.02], [-4.013, 4.257, -4.013], [0.0, 4.257, -4.013], [-2.007, 2.838, -4.013], [-6.02, 2.838, -4.013], [-2.007, 1.419, -2.007], [-6.02, 1.419, -2.007], [0.0, 0.0, -2.007], [-4.013, 0.0, -2.007], [0.0, 4.257, 0.0], [-4.013, 4.257, 0.0], [-6.02, 2.838, 0.0], [-2.007, 2.838, 0.0], [-6.02, 1.419, 2.007], [-2.007, 1.419, 2.007], [-4.013, 0.0, 2.007], [0.0, 0.0, 2.007], [-4.013, 4.257, 4.013], [0.0, 4.257, 4.013], [-2.007, 2.838, 4.013], [-6.02, 2.838, 4.013], [-2.007, 1.419, 6.02], [-6.02, 1.419, 6.02], [0.0, 0.0, 6.02], [-4.013, 0.0, 6.02], [-8.01, 4.227, 8.008], [-2.033, 2.866, 8.016], [-4.037, 4.286, 8.061], [-5.996, 2.808, 8.066], [-0.04, 5.679, 9.962], [-2.023, 1.418, 9.982], [-6.041, 1.414, 10.136], [-3.986, 5.629, 10.145], [-0.22, 4.409, 12.039], [-1.886, 2.616, 12.115], [-6.153, 2.965, 12.122], [-3.873, 4.106, 12.154], [-6.063, -0.048, 13.704], [-0.927, 0.782, 13.596], [-3.281, 5.21, 14.338], [-6.88, 2.594, 14.516], [-2.111, 2.576, 15.837], [-0.16, 5.163, 15.987], [-5.104, 4.047, 16.228], [-5.004, 1.241, 16.318], [-7.277, 2.604, 17.172], [-2.834, 5.427, 17.018], [-4.11, 2.696, 18.697], [-6.268, 5.417, 18.677], [-1.104, 4.012, 18.681], [-1.108, 1.16, 18.65], [-3.208, 5.394, 19.774], [-7.114, 2.578, 19.942], [-0.299, 5.52, 21.35], [-2.018, 2.597, 21.263], [-5.095, 1.191, 21.153], [-5.091, 4.016, 21.271], [-7.147, 2.702, 22.675], [-3.037, 5.462, 22.597]]}}], "notes_on_the_results": {"notes": ["at hole barriers under 0.02 eV the Fermi level is inside r²SCAN's own valence band, whose holes may hold the barrier up", "in 1 of its 3 cells the two crystals have mixed, so the interface isn't abrupt: the barrier there is that of the mixed layer found, and not of the contact's own crystal and face, and the interface energy includes the heat of that reaction, as far as this thin cell and short search let it go", "the search could add or remove atoms at the chemical potentials given, as if from a reservoir, and the interface energy includes what that gained; had the two crystals been their only source, with pure elements left over, the same cells would give 0.84 J/m², or less if those elements reacted in turn"]}, "run_times": ["structure search with the learned potential PET-MAD, 3 runs (84 to 169 atoms): 394 to 860 s each on 16 vCPUs (AMD EPYC, Intel Xeon).", "r²SCAN relaxation in our DFT code, 3 runs (84 to 169 atoms): 95 to 1,019 s each on 16 vCPUs (Intel Xeon).", "r²SCAN single point in our DFT code (169 atoms): 398 s on 60 vCPUs (AMD EPYC).", "r²SCAN single point in our DFT code (162 atoms): 110 s on 60 vCPUs (AMD EPYC).", "r²SCAN single point in our DFT code (84 atoms): 293 s on 16 vCPUs (Intel Xeon)."]}